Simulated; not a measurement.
{"formula": "LaScS2", "space_group": "R-3m", "property": "Bader charges", "method": {"name": "r²SCAN, with Bader's analysis of the density", "program": "our DFT code", "known_error": "In our tests on over 100 crystals, our DFT code's and VASP's mean charges of an element differed by 0.01 e in the median, and by about 0.3 e at most, in perchlorates, where our DFT code's match a calculation with all the electrons."}, "notes": ["A Bader charge is not an oxidation state: in a salt it's usually smaller, and in an alloy it also counts how the atoms share the space.", "Our own script averages the atoms' charges, and gives any maximum of the density on a bond between two like atoms of a non-metal or metalloid to those atoms.", "Electrons between the atoms, as in an electride, count as an atom's unless the density has a maximum there."], "values": {"mean_charges_e": {"La": 1.42, "Sc": 1.7, "S": -1.56}, "mean_basin_volumes_Å3": {"La": 22.6, "Sc": 10.9, "S": 25.8}}, "structure": {"cell": {"a": 3.855, "c": 19.88}, "sites": [["La", "3a", 0, 0, 0], ["Sc", "3b", 0, 0, 0.5], ["S", "6c", 0, 0, 0.2376]], "relaxed_in": "r²SCAN", "starting_structure": "a calculated one from the Alexandria database"}, "ground_state": {"method": "r²SCAN", "program": "our DFT code", "energy_above_hull_meV_per_atom": 43, "magnetic_order": "none"}, "run_times": {"this_property": ["Our DFT code, r²SCAN single point with Bader charges (4 atoms, 2,916 k-points): 20 s on 4 vCPUs (AMD EPYC)."]}}